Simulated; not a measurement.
{"formula": "Li4PbCrO6", "space_group": "C2", "property": "refractive index and optical absorption", "method": {"name": "r²SCAN by independent particles, moved to HSE06's gap, without excitons, local fields, phonons or spin–orbit coupling", "program": "dft", "known_error": "We have no test on magnets, and in our tests on 54 other crystals with direct gaps over 1.2 eV, it missed the refractive index measured below the gap by 3% on average."}, "notes": ["The onsets share the error of HSE06's gap. In our tests on 44 magnetic insulators of 3d metals, HSE06 missed the measured gap, mostly an edge of absorption, by 0.7 eV on average, and was usually too wide.", "The remaining notes are on the crystal's structure and ground state.", "r²SCAN can choose the wrong magnetic order, or give one to a crystal that really has none."], "caution": "Some of these results are doubtful; see the notes after them.", "values": {"refractive_index_at_long_wavelengths": 2.09, "electronic_permittivity": 4.36, "refractive_index_at_589_nm": 2.2, "refractive_index_at_589_nm_by_polarisation": {"at 5° from c": 2.02, "at 31° from a": 2.19, "at 22° from b": 2.37}, "birefringence_at_long_wavelengths": 0.239, "birefringence_at_589_nm": 0.35, "abbe_number": null, "onset_of_direct_absorption_at_1_per_μm_eV": 2.74, "onset_above_band_gap_eV": 0.04, "onset_of_direct_absorption_at_10_per_μm_eV": 2.78, "direct_absorption_at_589_nm_per_μm": 0, "efficiency_of_an_ideal_solar_cell_0.5_μm_thick_by_direct_absorption_percent": 5.2}, "structure": {"cell": {"a": 5.261, "b": 9.222, "c": 5.128, "beta": 108.56}, "sites": [["Li", "2a", 0, 0, 0], ["Li", "2a", 0, 0.2837, 0], ["Li", "2a", 0, 0.6782, 0], ["Li", "2b", 0, 0.8088, 0.5], ["Pb", "2b", 0, 0.4845, 0.5], ["Cr", "2b", 0, 0.1469, 0.5], ["O", "4c", 0.2362, 0.1517, 0.269], ["O", "4c", 0.2182, 0.0146, 0.7341], ["O", "4c", 0.2194, 0.3058, 0.7322]], "relaxed_in": "r²SCAN", "starting_structure": "a calculated one from the Open Quantum Materials Database"}, "ground_state": {"method": "r²SCAN", "program": "dft", "energy_above_hull_meV_per_atom": 88, "magnetic_order": "antiferromagnetic"}, "notes_on_the_results": {"notes": ["Every transition is moved up by 1.89 eV, which makes the least direct gap 2.74 eV, as in HSE06. The band gap in HSE06 is 2.70 eV, and without phonons nothing is absorbed between the two.", "The transition across r²SCAN's least direct gap is forbidden or nearly so: its Kane energy 2|p|²/m is under 0.01 eV. No transition at that point up to 3.0 eV higher has a mean Kane energy of 1 eV. But absorption is strong just above that gap, so the transition across the least direct gap doesn't describe the edge.", "The polarisations' onsets lie close together: their spread, from where one reaches 1 per μm to where all do, is 0.06 eV.", "Up to 10 eV, the mean ε₂, smoothed by 0.1 eV, has peaks of 2.2 at 2.9 eV, 2.1 at 4.1 eV, 2.7 at 4.8 eV and 5.3 at 7.1 eV.", "The mean index rises by 0.1603 from 656 to 486 nm, for an Abbe number of 7.5, which doesn't count, since the crystal absorbs at or near those wavelengths.", "Sunlight (AM1.5G) offers 4.0 mA/cm² above the band gap of 2.70 eV, of which a film 500 nm thick on a mirror, with no reflection at its front, absorbs 2.4. With only the radiative loss of a perfect absorber with that gap, a film's efficiency would be 5.2%. That is as uncertain as the absorption near the edge.", "The shift exceeds the gap that it corrects, so the strength of the absorption near the edge is uncertain. Where that absorption is strong, the index is uncertain too, even at long wavelengths. In a magnet one shift for all transitions is crude, and those within an ion's own shell, which colour many such crystals, are missing. Its magnetic order, with its orbitals, has less symmetry than the given structure, and so adds to any difference between polarisations. Domains, or warmth, would average that part out. If p, d or f levels of Pb form a band edge, spin–orbit coupling mixes them, which can brighten a weak or forbidden transition, though not one that parity forbids.", "The remaining notes are on the crystal's structure and ground state.", "Without a U, the gap in r²SCAN of a compound with moments on an open d shell can be several times too narrow."]}, "run_times": {"this_property": ["HSE06 single point with band energies (24 atoms, 32 k-points, bands at 6 k-points, spin-polarised): 45 s on 16 vCPUs (AMD EPYC).", "r²SCAN single point with independent-particle optics (24 atoms, 168 k-points, 42-point k-mesh for the optics, 144 bands, k·p interpolation between the k-points, spin-polarised): 73 s on 16 vCPUs (AMD EPYC).", "r²SCAN single point with independent-particle optics (24 atoms, 168 k-points, 1 k-point for the optics, 40 empty bands, spin-polarised): 53 s on 16 vCPUs (AMD EPYC).", "Together these used 46 vCPU-minutes."]}}